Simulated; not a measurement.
{"formula": "Tl2ScInF6", "space_group": "R-3", "property": "spin–orbit splittings at the band edges", "method": {"name": "r²SCAN with spin–orbit coupling", "program": "dft", "known_error": "In our tests on 11 semiconductors with no atom heavier than tellurium, r²SCAN's split-off energies were typically 5% under the measured ones (in Carrier and Wei, arXiv:cond-mat/0403409), while its gaps are usually too narrow, and its spin splittings have had only one test against measurement (Sakano et al., arXiv:1205.3005)."}, "notes": ["The bands, and so the gap, were made self-consistent with spin–orbit coupling, with no atom moved.", "The crystal has an inversion, which with time reversal keeps every level twofold, so no band's spins are split.", "Coordinates of k are in the reciprocal axes of the conventional cell.", "The remaining notes are on the crystal's structure and ground state.", "The gap of a halide in r²SCAN is typically 25 to 35% too narrow, by our tests.", "With spin–orbit coupling a gap in r²SCAN is usually too narrow, so it needn't be nearer the real one than the gap without."], "values": {"r²SCAN_gap_without_the_coupling_eV": 2.88, "r²SCAN_gap_with_the_coupling_eV": 2.7, "valence_top_at": "Γ", "conduction_bottom_at": "near k = (0.75, −0.53, 0.44)", "valence_spin_splitting_meV": 0, "valence_spin_splitting_coefficient_α_eV_Å": 0, "conduction_spin_splitting_meV": 0, "conduction_spin_splitting_coefficient_α_eV_Å": 0}, "structure": {"cell": {"a": 6.652, "c": 14.488}, "sites": [["Tl", "6c", 0, 0, 0.2462], ["Sc", "3a", 0, 0, 0], ["In", "3b", 0, 0, 0.5], ["F", "18f", 0.0463, 0.2646, 0.0829]], "relaxed_in": "r²SCAN", "starting_structure": "a calculated one from the Alexandria database"}, "ground_state": {"method": "r²SCAN", "program": "dft", "energy_above_hull_meV_per_atom": 53, "magnetic_order": "none"}, "notes_on_the_results": {"notes": ["Without the coupling, neither edge is a threefold level that lies clear of the other bands, so no split-off energy is given."]}, "run_times": {"this_property": ["r²SCAN+SOC single point with band energies (10 atoms, 4×4×4 k-mesh, with a search for the band edges over many further k-points): 11 s on 16 vCPUs (Intel Xeon)."]}}